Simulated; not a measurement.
{"formula": "Sr4Sb2O", "space_group": "P2_1/m", "property": "band gap", "method": {"name": "HSE06, without phonons or spin–orbit coupling, but for the values that name the coupling", "program": "dft", "known_error": "In our tests on 150 semiconductors to which it gave 1 to 4 eV, HSE06 missed the measured gap by 0.3 eV on average, and was up to about 1 eV too narrow in ionic ones."}, "notes": ["The change that spin–orbit coupling makes to the gap is from HSE06 made self-consistent with it.", "In our tests on 16 gaps under 4 eV, HSE06 with the coupling was 0.2 eV narrower than measured on average, and it can be 1 eV narrower in an ionic crystal."], "caution": "The crystal's structure or ground state is in some doubt; see the notes after the results.", "values": {"band_gap_eV": 1.1, "gap_type": "direct", "valence_top_at": "Γ", "conduction_bottom_at": "Γ", "least_direct_gap_eV": 1.1, "band_gap_with_spin_orbit_eV": 0.98, "least_direct_gap_with_spin_orbit_eV": 0.98}, "structure": {"cell": {"a": 6.962, "b": 7.236, "c": 9.708, "beta": 110.56}, "sites": [["Sr", "2e", 0.0701, 0.25, 0.3486], ["Sr", "2e", 0.1232, 0.25, 0.9486], ["Sr", "4f", 0.5049, 0.0077, 0.2658], ["Sb", "2e", 0.6951, 0.25, 0.0362], ["Sb", "2e", 0.7979, 0.25, 0.5806], ["O", "2e", 0.28, 0.25, 0.2082]], "relaxed_in": "r²SCAN+rVV10", "starting_structure": "a calculated one from the Alexandria database"}, "ground_state": {"method": "r²SCAN+rVV10", "program": "dft", "energy_above_hull_meV_per_atom": 105, "band_gap_eV": 0.94, "band_gap_with_spin_orbit_eV": 0.85, "magnetic_order": "none"}, "notes_on_the_results": {"notes": ["The remaining notes are on the crystal's structure and ground state.", "The crystal lies 105 meV per atom above another structure of this formula, one from the Materials Project in space group I4/mmm."]}, "run_times": {"this_property": ["HSE06 single point with band energies (14 atoms, 36 k-points, bands at 8 k-points): 28 s on 32 vCPUs (Intel Xeon).", "HSE06 single point (14 atoms, 12 k-points): 18 s on 16 vCPUs (Intel Xeon).", "HSE06+SOC single point (14 atoms, 12 k-points): 1.9 min on 16 vCPUs (Intel Xeon).", "Together these used 50 vCPU-minutes."]}}